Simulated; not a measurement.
{"material": "amorphous As₃₅Se₄₅S₂₀", "family": "infrared chalcogenide glasses", "design": {"base": "Se", "second": "As", "second_percent": 35, "third": "S", "third_percent": 20, "fourth": null, "fourth_percent": 0}, "nominal_atomic_percent": {"As": 35.0, "S": 20.0, "Se": 45.0}, "method": "One cell of this glass, which learned potentials quenched from the melt and DFT then relaxed. One cell's values scatter about the glass's. The melts were cooled under a load, which was chosen to bring six trial glasses near their measured densities. So fast a quench leaves more disorder than a real glass has, and the composition may really crystallise or unmix. VASP then calculated the cells in r²SCAN+rVV10 at one k-point, without spin. A cell counts as relaxed if no force is over 0.15 eV/Å. A learned potential proposes how the ions follow a strain or a field, and directions in which it slides are pinned. That can leave one cell's modulus a fifth too high. The moduli are Voigt's averages, an upper bound. Neighbours are counted within 0.4 Å of the sum of their covalent radii but not across four-membered rings, and their means are over the atoms. The mean bond length averages each kind of bond's median. The formation energy is from the elements' crystals and molecules, whose runs had their own cutoff and k-meshes, with no correction. The electrons' responses are plain r²SCAN's. The spectrum is of independent electrons on a finer mesh, with the empty bands raised by HSE06's shift. Tauc's line is fitted where α is 100,000 to 400,000 per cm. The index is at 1550 nm, from that spectrum alone. The index leaves out the defects' absorption, below the Tauc gap or under 0.25 eV in r²SCAN. A nearly gapless cell's index can be a fifth from the others'.", "check_against_measurements": {"summary": "Against measurements on chalcogenide films and glasses, this method's mean error, and its root-mean-square error in a change, were: density 3% low and 4% (32 cases, and 1 with no value); Young's modulus 14% low and 20% (32 cases); index 7% high and 11% (18 cases); dielectric constant κ 4% high and 24% (8 cases, and 2 with no value); Tauc gap 22% low and 29% (27 cases). Over amorphous materials of all sorts, they were 1% high and 2% for 50 bond lengths, and 1% high and 13% for 53 coordination numbers. Between like materials the Tauc gap did no better than predicting no change. There were too few cases to judge dielectric constant κ. No formation energy or thermal conductivity was compared.", "properties": {"density": {"bar": "met", "least_change_taken_as_resolved": "10%"}, "Young's modulus": {"bar": "missed, with an error in a change of 20%, against a bar of 13% and 44% for predicting no change", "least_change_taken_as_resolved": "22%"}, "refractive index": {"bar": "missed, with an error in a change of 11%, against a bar of 3.5% and 22% for predicting no change", "least_change_taken_as_resolved": "13%"}, "mean bond length": {"bar": "missed, with an error in a change of 2.7% among films, against a bar of 2% and 22% for predicting no change", "least_change_taken_as_resolved": "4%"}, "mean coordination number": {"bar": "missed, with an error in a change of 13% (15% among films), against a bar of 10% and 69% for predicting no change", "least_change_taken_as_resolved": "17%"}}, "failed": {"Tauc gap, between like materials": "an error in a change of 29%, against a bar of 9% and 24% for predicting no change"}}, "atoms_in_the_cell": {"As": 34, "S": 20, "Se": 44}, "density_g_per_cm3": 3.974, "youngs_modulus_gpa": 13.674, "mean_coordination": 2.347, "mean_bond_length_angstrom": 2.366, "formation_energy_ev_per_atom": -0.04, "static_dielectric_constant": 9.057, "refractive_index": 2.657, "tauc_gap_ev": 1.745, "bulk_modulus_gpa": 11.856, "shear_modulus_gpa": 5.228, "electronic_dielectric_constant": 6.846, "hse06_gap_between_levels_at_gamma_ev": 2.031, "failures": [], "structure_from_the_learned_potential": {"cubic_cell_side_angstrom": 13.978, "positions_angstrom": {"As": [[12.665, 11.15, 6.244], [1.337, 12.903, 4.14], [8.826, 3.392, 10.455], [1.55, 5.185, 2.274], [4.349, 4.589, 4.463], [4.4, 6.393, 7.666], [4.294, 9.96, 8.212], [13.811, 8.313, 7.598], [5.898, 6.344, 11.435], [11.579, 3.192, 5.994], [3.94, 0.952, 4.19], [7.39, 11.537, 8.596], [1.935, 4.358, 9.107], [10.943, 6.576, 7.428], [12.978, 5.889, 3.951], [4.599, 11.258, 4.895], [13.894, 2.64, 11.266], [8.214, 8.11, 9.516], [13.211, 9.367, 11.094], [4.63, 1.435, 13.563], [1.64, 1.84, 7.162], [3.983, 1.259, 10.052], [4.6, 9.048, 12.593], [11.847, 1.015, 3.195], [9.527, 0.31, 7.494], [6.441, 12.468, 0.929], [1.197, 11.925, 11.683], [9.893, 9.522, 3.44], [3.108, 4.593, 13.137], [11.513, 1.726, 13.694], [10.823, 9.468, 13.827], [7.898, 1.453, 13.312], [6.791, 8.595, 2.03], [6.876, 2.571, 7.624]], "S": [[7.683, 4.376, 8.758], [13.477, 0.989, 12.748], [10.413, 7.428, 2.604], [13.331, 4.807, 1.943], [6.979, 2.741, 11.69], [5.146, 5.539, 2.576], [3.672, 1.112, 6.448], [13.975, 1.661, 2.653], [4.217, 7.758, 10.722], [12.257, 7.838, 6.017], [1.032, 6.913, 3.677], [1.962, 6.195, 0.306], [0.647, 10.072, 6.484], [2.996, 0.986, 12.046], [10.175, 7.406, 0.573], [5.169, 5.491, 13.418], [2.49, 5.305, 7.14], [6.467, 9.765, 7.531], [13.756, 0.718, 6.367], [8.227, 3.338, 0.562]], "Se": [[13.713, 4.27, 5.663], [0.918, 13.781, 1.927], [7.812, 0.834, 9.12], [10.072, 7.085, 10.72], [5.298, 10.395, 1.386], [8.8, 12.097, 6.714], [8.46, 1.785, 5.915], [1.513, 9.891, 10.428], [8.906, 5.42, 11.902], [8.96, 7.883, 7.194], [1.528, 6.301, 10.565], [4.685, 7.696, 2.862], [8.922, 10.337, 10.057], [1.836, 11.106, 13.891], [12.287, 1.678, 9.673], [4.242, 13.509, 0.981], [9.938, 0.866, 12.082], [2.646, 11.044, 3.458], [6.872, 12.092, 12.533], [7.619, 9.347, 4.161], [3.29, 2.897, 0.927], [13.031, 13.089, 7.696], [10.078, 5.063, 5.763], [5.727, 13.332, 4.362], [10.97, 3.257, 2.708], [9.366, 10.635, 1.347], [5.939, 5.466, 6.044], [12.601, 10.044, 1.33], [8.666, 2.718, 2.627], [11.16, 13.863, 1.185], [3.54, 8.378, 6.577], [4.937, 11.263, 11.528], [13.065, 11.998, 4.069], [0.551, 9.194, 0.282], [12.082, 9.396, 8.945], [1.838, 0.546, 9.193], [4.139, 3.702, 9.796], [13.202, 5.838, 10.472], [5.654, 2.64, 3.91], [11.233, 3.365, 8.46], [6.871, 8.237, 12.617], [12.79, 11.691, 11.663], [12.699, 4.451, 12.312], [3.678, 11.952, 7.019]]}}, "structure_relaxed_by_dft": {"cubic_cell_side_angstrom": 14.068, "positions_angstrom": {"As": [[12.838, 11.187, 6.259], [1.335, 13.047, 4.104], [8.888, 3.478, 10.634], [1.582, 5.138, 2.313], [4.47, 4.7, 4.491], [4.422, 6.425, 7.777], [4.375, 10.022, 8.251], [13.955, 8.307, 7.583], [5.894, 6.471, 11.443], [11.682, 3.165, 6.088], [3.965, 1.028, 4.269], [7.488, 11.639, 8.565], [1.897, 4.455, 9.201], [11.039, 6.617, 7.411], [13.122, 5.877, 3.973], [4.593, 11.383, 4.944], [13.83, 2.572, 11.311], [8.262, 8.19, 9.444], [13.485, 9.334, 11.135], [4.618, 1.444, 13.572], [1.652, 1.856, 7.206], [3.955, 1.351, 10.12], [4.477, 9.134, 12.614], [11.955, 1.129, 3.246], [9.653, 0.367, 7.459], [6.46, 12.54, 0.749], [0.934, 12.192, 11.938], [9.94, 9.745, 3.419], [3.233, 4.634, 13.253], [11.496, 1.71, 13.818], [11.228, 9.051, 0.025], [7.903, 1.451, 13.425], [6.799, 8.806, 2.041], [6.944, 2.518, 7.787]], "S": [[7.705, 4.37, 8.911], [13.424, 0.956, 12.857], [10.345, 7.505, 2.896], [13.451, 4.873, 1.92], [7.026, 2.711, 11.755], [5.263, 5.674, 2.588], [3.7, 1.092, 6.52], [0.039, 1.744, 2.648], [4.079, 7.744, 10.791], [12.366, 7.885, 6.014], [1.119, 6.859, 3.772], [2.102, 6.202, 0.404], [0.721, 10.044, 6.447], [2.921, 1.097, 12.109], [10.141, 7.231, 0.89], [5.293, 5.531, 13.46], [2.484, 5.389, 7.227], [6.541, 9.886, 7.481], [13.83, 0.719, 6.474], [8.338, 3.359, 0.542]], "Se": [[13.827, 4.2, 5.667], [0.866, 13.926, 1.89], [8.059, 0.841, 9.223], [10.074, 7.163, 10.721], [5.247, 10.491, 1.195], [8.974, 12.198, 6.744], [8.411, 1.817, 5.951], [1.6, 10.28, 10.597], [8.856, 5.595, 11.984], [9.059, 7.924, 7.146], [1.327, 6.36, 10.662], [4.714, 7.803, 2.813], [8.994, 10.4, 10.026], [1.722, 11.347, 0.051], [12.235, 1.595, 9.711], [4.286, 13.622, 0.936], [9.927, 0.767, 12.238], [2.67, 11.162, 3.492], [6.757, 12.173, 12.424], [7.62, 9.933, 4.009], [3.413, 2.944, 0.943], [13.28, 13.09, 7.751], [10.164, 5.026, 5.844], [5.715, 13.444, 4.391], [11.03, 3.345, 2.701], [9.74, 10.569, 1.174], [5.995, 5.49, 6.167], [13.066, 9.167, 1.578], [8.719, 2.852, 2.648], [11.252, 13.975, 1.298], [3.638, 8.41, 6.632], [4.719, 11.403, 11.605], [13.166, 12.095, 4.085], [0.885, 9.174, 0.188], [12.315, 9.458, 9.004], [1.826, 0.61, 9.266], [4.122, 3.789, 9.855], [13.141, 5.731, 10.391], [5.713, 2.709, 3.958], [11.233, 3.334, 8.517], [6.786, 8.429, 12.588], [12.696, 11.495, 11.94], [12.573, 4.409, 12.259], [3.669, 11.995, 7.082]]}}, "run_times": ["melt and quench on a learned NEP in LAMMPS, and an anneal on PET-MAD-S 1.6, 6 runs (98 to 102 atoms): 1,254 to 1,806 s each on 4 vCPUs (AMD EPYC).", "r²SCAN+rVV10 relaxation in VASP, 6 runs (98 to 102 atoms): 497 to 2,151 s each on 16 vCPUs (AMD EPYC).", "r²SCAN response to a field in VASP, 4 runs (98 to 102 atoms): 1,956 to 2,791 s each on 16 vCPUs (AMD EPYC).", "r²SCAN+rVV10 force constants in VASP, 4 runs (98 to 102 atoms): 728 to 1,399 s each on 16 vCPUs (AMD EPYC).", "r²SCAN+rVV10 elastic constants in VASP, 6 runs (98 to 102 atoms): 788 to 1,705 s each on 16 vCPUs (AMD EPYC, Intel Xeon).", "HSE06 levels in VASP, 4 runs (98 to 102 atoms): 197 to 268 s each on 16 vCPUs (AMD EPYC).", "r²SCAN optical spectrum in VASP, 4 runs (98 to 102 atoms): 378 to 904 s each on 16 vCPUs (AMD EPYC, Intel Xeon)."]}